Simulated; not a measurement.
{"material": "amorphous As₁₈P₉Se₅₂Te₂₁", "family": "infrared chalcogenide glasses", "design": {"base": "Se", "second": "As", "second_percent": 18, "third": "Te", "third_percent": 21, "fourth": "P", "fourth_percent": 9}, "nominal_atomic_percent": {"As": 18.0, "P": 9.0, "Se": 52.0, "Te": 21.0}, "method": "One cell of this glass, which learned potentials quenched from the melt and DFT then relaxed. One cell's values scatter about the glass's. The melts were cooled under a load, which was chosen to bring six trial glasses near their measured densities. So fast a quench leaves more disorder than a real glass has, and the composition may really crystallise or unmix. VASP then calculated the cells in r²SCAN+rVV10 at one k-point, without spin. A cell counts as relaxed if no force is over 0.15 eV/Å. A learned potential proposes how the ions follow a strain or a field, and directions in which it slides are pinned. That can leave one cell's modulus a fifth too high. The moduli are Voigt's averages, an upper bound. Neighbours are counted within 0.4 Å of the sum of their covalent radii but not across four-membered rings, and their means are over the atoms. The mean bond length averages each kind of bond's median. The formation energy is from the elements' crystals and molecules, whose runs had their own cutoff and k-meshes, with no correction. The electrons' responses are plain r²SCAN's. The spectrum is of independent electrons on a finer mesh, with the empty bands raised by HSE06's shift. Tauc's line is fitted where α is 100,000 to 400,000 per cm. The index is at 1550 nm, from that spectrum alone. The index leaves out the defects' absorption, below the Tauc gap or under 0.25 eV in r²SCAN. A nearly gapless cell's index can be a fifth from the others'.", "check_against_measurements": {"summary": "Against measurements on chalcogenide films and glasses, this method's mean error, and its root-mean-square error in a change, were: density 3% low and 4% (32 cases, and 1 with no value); Young's modulus 14% low and 20% (32 cases); index 7% high and 11% (18 cases); dielectric constant κ 4% high and 24% (8 cases, and 2 with no value); Tauc gap 22% low and 29% (27 cases). Over amorphous materials of all sorts, they were 1% high and 2% for 50 bond lengths, and 1% high and 13% for 53 coordination numbers. Between like materials the Tauc gap did no better than predicting no change. There were too few cases to judge dielectric constant κ. No formation energy or thermal conductivity was compared.", "properties": {"density": {"bar": "met", "least_change_taken_as_resolved": "10%"}, "Young's modulus": {"bar": "missed, with an error in a change of 20%, against a bar of 13% and 44% for predicting no change", "least_change_taken_as_resolved": "22%"}, "refractive index": {"bar": "missed, with an error in a change of 11%, against a bar of 3.5% and 22% for predicting no change", "least_change_taken_as_resolved": "13%"}, "mean bond length": {"bar": "missed, with an error in a change of 2.7% among films, against a bar of 2% and 22% for predicting no change", "least_change_taken_as_resolved": "4%"}, "mean coordination number": {"bar": "missed, with an error in a change of 13% (15% among films), against a bar of 10% and 69% for predicting no change", "least_change_taken_as_resolved": "17%"}}, "failed": {"Tauc gap, between like materials": "an error in a change of 29%, against a bar of 9% and 24% for predicting no change"}}, "atoms_in_the_cell": {"As": 19, "P": 9, "Se": 54, "Te": 22}, "density_g_per_cm3": 4.554, "youngs_modulus_gpa": 16.971, "mean_coordination": 2.346, "mean_bond_length_angstrom": 2.458, "formation_energy_ev_per_atom": 0.016, "static_dielectric_constant": 12.698, "refractive_index": 3.077, "tauc_gap_ev": 1.347, "bulk_modulus_gpa": 13.046, "shear_modulus_gpa": 6.613, "electronic_dielectric_constant": 8.871, "hse06_gap_between_levels_at_gamma_ev": 1.226, "failures": [], "structure_from_the_learned_potential": {"cubic_cell_side_angstrom": 14.651, "positions_angstrom": {"As": [[10.586, 7.738, 7.472], [4.34, 8.99, 14.228], [11.943, 3.878, 2.878], [1.089, 6.986, 5.602], [8.51, 6.084, 12.138], [5.229, 13.969, 2.611], [8.825, 11.16, 8.314], [7.127, 13.542, 11.491], [0.376, 2.142, 13.166], [9.958, 5.589, 0.754], [8.898, 5.107, 9.068], [14.073, 9.023, 3.268], [1.654, 10.833, 11.335], [7.986, 8.616, 5.044], [13.004, 5.025, 6.712], [13.687, 1.526, 10.143], [6.094, 4.703, 6.914], [13.978, 13.332, 12.753], [10.768, 10.902, 11.26]], "P": [[10.977, 2.786, 8.114], [4.729, 5.189, 3.352], [2.679, 7.692, 9.472], [7.333, 12.052, 5.305], [5.316, 14.408, 8.301], [10.069, 7.839, 12.033], [12.006, 1.554, 6.432], [5.484, 1.298, 13.912], [5.4, 8.215, 11.137]], "Se": [[12.241, 5.877, 1.53], [10.118, 4.654, 13.169], [11.618, 7.359, 10.634], [10.85, 8.306, 14.075], [6.988, 12.17, 0.152], [10.192, 7.686, 5.065], [0.824, 2.102, 2.462], [3.472, 6.952, 11.519], [5.733, 11.1, 6.289], [9.839, 12.673, 9.919], [12.757, 2.148, 12.266], [3.828, 0.944, 3.667], [1.246, 2.144, 10.907], [7.161, 0.295, 9.54], [7.637, 7.244, 3.114], [4.058, 1.44, 9.238], [10.48, 11.99, 13.478], [13.609, 8.103, 5.443], [13.696, 13.736, 10.344], [4.651, 8.753, 9.023], [6.051, 2.5, 6.022], [6.618, 0.678, 1.148], [5.315, 7.391, 2.82], [3.642, 2.333, 14.219], [6.081, 3.944, 2.034], [9.539, 4.022, 6.903], [7.134, 14.07, 4.239], [10.963, 10.084, 7.877], [8.857, 12.971, 6.719], [12.549, 14.286, 7.254], [0.72, 7.553, 0.236], [1.739, 13.817, 12.726], [13.864, 2.796, 5.976], [4.998, 14.336, 12.411], [0.619, 10.917, 4.125], [7.168, 2.552, 13.068], [2.689, 8.623, 6.329], [4.517, 12.527, 9.442], [0.936, 4.424, 13.67], [10.288, 1.669, 9.762], [12.436, 4.291, 8.93], [8.778, 9.544, 11.287], [0.969, 9.216, 9.706], [4.99, 10.196, 12.276], [9.905, 3.313, 1.736], [1.261, 13.81, 1.866], [10.615, 1.426, 4.778], [1.043, 11.964, 7.39], [2.852, 5.374, 2.054], [14.037, 10.995, 12.164], [8.352, 7.317, 8.255], [8.366, 10.716, 3.819], [0.331, 5.955, 7.694], [6.659, 4.358, 9.256]], "Te": [[13.768, 12.484, 1.268], [3.477, 13.693, 5.371], [5.156, 5.001, 13.969], [11.719, 10.153, 2.835], [1.88, 9.86, 0.26], [13.167, 2.138, 1.291], [2.66, 9.397, 3.85], [13.773, 7.526, 12.871], [2.996, 12.987, 0.237], [7.607, 3.08, 4.082], [5.527, 10.546, 1.398], [7.061, 7.035, 14.115], [8.945, 10.378, 0.063], [0.758, 14.092, 6.016], [8.754, 0.443, 12.847], [1.919, 13.06, 9.585], [12.305, 14.155, 3.074], [0.448, 5.542, 11.449], [3.534, 4.985, 7.424], [11.995, 11.987, 4.878], [1.042, 4.4, 3.612], [2.64, 2.377, 7.338]]}}, "structure_relaxed_by_dft": {"cubic_cell_side_angstrom": 14.735, "positions_angstrom": {"As": [[10.63, 7.647, 7.491], [4.307, 9.056, 14.276], [12.081, 3.845, 2.911], [0.972, 6.969, 5.676], [8.631, 5.838, 12.223], [5.2, 14.062, 2.573], [8.875, 11.092, 8.254], [7.307, 13.465, 11.51], [0.455, 2.536, 13.195], [10.053, 5.546, 0.766], [8.95, 5.04, 9.152], [14.091, 8.886, 3.322], [1.613, 10.999, 11.286], [8.019, 8.496, 5.024], [13.038, 5.025, 6.794], [13.816, 1.753, 10.135], [6.019, 4.704, 7.044], [14.18, 13.708, 12.722], [10.701, 10.826, 11.257]], "P": [[11.071, 2.72, 8.177], [4.611, 5.271, 3.69], [2.488, 7.935, 9.468], [7.345, 11.969, 5.305], [5.328, 14.583, 8.592], [9.903, 7.855, 12.134], [12.138, 1.559, 6.419], [6.032, 1.347, 13.935], [5.233, 8.491, 11.172]], "Se": [[12.249, 5.95, 1.629], [10.486, 4.747, 13.246], [11.561, 7.415, 10.83], [10.581, 8.52, 14.173], [6.677, 12.316, 0.467], [10.223, 7.561, 5.097], [0.902, 2.094, 2.495], [3.172, 7.403, 11.604], [5.805, 10.993, 6.355], [9.855, 12.608, 9.882], [12.918, 2.256, 12.325], [3.935, 1.005, 3.773], [1.231, 2.634, 10.886], [7.347, 0.197, 9.598], [7.668, 7.08, 3.112], [4.013, 1.375, 9.687], [10.449, 12.084, 13.399], [13.588, 8.107, 5.574], [13.894, 14.001, 10.293], [4.469, 9.071, 9.105], [5.984, 2.461, 6.216], [6.784, 0.775, 1.257], [5.341, 7.315, 2.843], [4.318, 2.785, 14.275], [5.801, 3.715, 2.54], [9.525, 3.861, 7.021], [7.068, 13.994, 4.296], [11.01, 10.005, 7.839], [8.925, 12.892, 6.655], [12.682, 14.369, 7.174], [0.628, 7.969, 0.265], [1.813, 14.338, 12.722], [14.012, 2.824, 6.142], [5.259, 14.485, 12.536], [0.501, 10.861, 4.127], [7.792, 2.309, 13.068], [2.674, 8.536, 6.351], [4.59, 12.654, 9.616], [0.862, 4.832, 13.695], [10.519, 1.506, 9.814], [12.397, 4.355, 9.019], [8.65, 9.518, 11.25], [0.76, 9.427, 9.684], [4.992, 10.419, 12.434], [9.989, 3.335, 1.85], [1.497, 13.771, 1.887], [10.776, 1.529, 4.744], [1.067, 12.037, 7.411], [2.845, 5.518, 2.259], [14.176, 11.315, 12.27], [8.405, 7.228, 8.292], [8.401, 10.63, 3.817], [0.285, 5.938, 7.793], [6.655, 4.438, 9.367]], "Te": [[14.071, 12.601, 1.075], [3.641, 13.698, 5.309], [4.852, 4.916, 12.934], [11.786, 9.994, 2.71], [2.02, 10.131, 0.298], [13.383, 2.229, 1.221], [2.674, 9.509, 3.953], [13.697, 7.91, 13.01], [3.177, 13.395, 0.041], [7.56, 3.059, 4.317], [5.876, 10.138, 1.411], [6.889, 6.315, 14.164], [8.662, 10.461, 14.722], [0.875, 14.063, 5.881], [9.143, 14.599, 13.053], [1.94, 13.233, 9.575], [12.524, 14.105, 2.815], [0.261, 5.972, 11.496], [3.484, 4.904, 7.758], [12.053, 11.961, 4.6], [1.032, 4.365, 3.671], [2.707, 2.291, 7.674]]}}, "run_times": ["melt and quench on a learned NEP in LAMMPS, and an anneal on PET-MAD-S 1.6, 6 runs (96 to 104 atoms): 1,105 to 1,233 s each on 4 vCPUs (AMD EPYC).", "r²SCAN+rVV10 relaxation in VASP, 6 runs (96 to 104 atoms): 532 to 5,902 s each on 16 vCPUs (AMD EPYC, Intel Xeon).", "r²SCAN response to a field in VASP, with no result: 72 s on 16 vCPUs (Intel Xeon).", "r²SCAN+rVV10 elastic constants in VASP, 6 runs (96 to 104 atoms): 819 to 2,232 s each on 16 vCPUs (AMD EPYC, Intel Xeon).", "HSE06 levels in VASP, 4 runs (96 to 104 atoms): 194 to 531 s each on 16 vCPUs (AMD EPYC, Intel Xeon).", "r²SCAN optical spectrum in VASP, 4 runs (96 to 104 atoms): 365 to 924 s each on 16 vCPUs (AMD EPYC, Intel Xeon).", "r²SCAN response to a field in VASP, 3 runs (96 to 104 atoms): 1,322 to 6,285 s each on 16 vCPUs (AMD EPYC, Intel Xeon).", "r²SCAN+rVV10 force constants in VASP, 3 runs (96 to 104 atoms): 401 to 700 s each on 16 vCPUs (AMD EPYC, Intel Xeon)."]}